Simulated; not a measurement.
{"formula": "C4H9NaO7", "space_group": "P-1", "property": "Bader charges", "method": {"name": "r²SCAN+rVV10, with Bader's analysis of the density", "program": "our DFT code", "known_error": "In our tests on over 100 crystals, our DFT code's and VASP's mean charges of an element differed by 0.01 e in the median, and by about 0.3 e at most, in perchlorates, where our DFT code's match a calculation with all the electrons."}, "notes": ["Sites are numbered by element in the order of the structure's list, and are given only where an element's atoms differ by 0.05 e or more.", "A Bader charge is not an oxidation state: in a salt it's usually smaller, and in an alloy it also counts how the atoms share the space.", "Our own script averages the atoms' charges, and gives any maximum of the density on a bond between two like atoms of a non-metal or metalloid to those atoms.", "The remaining notes are on the crystal's structure and ground state.", "The gap in r²SCAN+rVV10 is typically 20 to 30% too narrow, by our tests."], "structure": {"cell": {"a": 5.858, "b": 6.078, "c": 11.143, "alpha": 103.76, "beta": 91.23, "gamma": 99.19}, "sites": [["Na", "2i", 0.2465, 0.4596, 0.0691], ["H", "2i", 0.0928, 0.2479, 0.4947], ["H", "2i", 0.1761, 0.1637, 0.2309], ["H", "2i", 0.1832, 0.8993, 0.0473], ["H", "2i", 0.1801, 0.7894, 0.906], ["H", "2i", 0.2408, 0.3621, 0.8272], ["H", "2i", 0.3644, 0.1642, 0.8366], ["H", "2i", 0.4231, 0.6904, 0.3574], ["H", "2i", 0.432, 0.1593, 0.199], ["H", "2i", 0.4809, 0.2266, 0.4306], ["C", "2i", 0.0571, 0.6888, 0.3503], ["C", "2i", 0.1897, 0.8077, 0.6485], ["C", "2i", 0.2837, 0.7165, 0.4193], ["C", "2i", 0.3385, 0.7643, 0.5413], ["O", "2i", 0.0271, 0.2029, 0.3693], ["O", "2i", 0.0485, 0.6382, 0.2364], ["O", "2i", 0.131, 0.2847, 0.5908], ["O", "2i", 0.1421, 0.7533, 0.9843], ["O", "2i", 0.2781, 0.1572, 0.1621], ["O", "2i", 0.2881, 0.8525, 0.7548], ["O", "2i", 0.3773, 0.3293, 0.8676]], "relaxed_in": "r²SCAN+rVV10", "starting_structure": "a measured one from the Crystallography Open Database"}, "values": {"mean_charges_e": {"Na": 0.89, "H": 0.51, "C": 0.84, "O": -1.26}, "charges_of_unlike_sites_e": {"H1": 0.66, "H2": 0.63, "H3": 0.63, "H4": 0.61, "H5": 0.63, "H6": 0.61, "H7": 0.12, "H8": 0.63, "H9": 0.08, "C1": 1.69, "C2": 1.73, "C3": -0.04, "C4": -0.03}, "mean_basin_volumes_Å3": {"Na": 8.2, "H": 2.8, "C": 8.1, "O": 17.6}}, "ground_state": {"method": "r²SCAN+rVV10", "program": "our DFT code", "energy_above_hull_meV_per_atom": 103, "magnetic_order": "none"}, "run_times": {"this_property": ["Our DFT code, r²SCAN+rVV10 single point with Bader charges (42 atoms, 108 k-points): 32 s on 16 vCPUs (AMD EPYC)."]}}